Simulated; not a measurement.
{"fragment": "CH3CHO", "formula": "C2H4O", "face": "Pt(111)", "about": "Part of a network of reactions for the thermal atomic layer deposition of Pt on itself. The slab was cut from the crystal at rev-vdW-DF2's lattice (a = 3.954 Å), and is 6.8 Å thick, with its lowest 50% of atoms held. In rev-vdW-DF2's tests of this slab with Cl, CO and an adatom, a finer k-mesh than the energies' moved an energy of adsorption by up to 0.02 eV (1.5%), a wider cell (where the site was the same) by 0.03 eV (1.7%), and more held layers by 0.04 eV (2.7%), where the percentages are of those energies' mean size.", "method": "Plane-wave PAW DFT. rev-vdW-DF2 made the structures and vibrations, from starts that learned potentials proposed, and r²SCAN+rVV10, optB88-vdW and RPBE are single points on those structures. optB88-vdW is close kin to rev-vdW-DF2, so their agreement shows little, and RPBE has no dispersion, so it binds large fragments too weakly. A star marks what is adsorbed. Each fragment is alone in its cell on a clean face, where a film that grows is crowded and rough. Energies are electronic, with no zero-point energy unless they say so. The slab is Pt76, with its lowest 38 atoms held, in a cell of 1.29 nm² by 25 Å, with a dipole correction. Its k-mesh is 2×2 shifted for structures and 3×3 shifted for energies, which are extrapolated from a Gaussian smearing of 0.2 eV. Each energy had a search for lower electronic states. rev-vdW-DF2's also tested for a magnet, and the other methods have spin only where it found one. Free molecules and solids were relaxed in rev-vdW-DF2 too, in cells and meshes of their own, and each method has one cutoff for them and the slab. Atoms count as bonded within 1.22 times the sum of their covalent radii plus 0.1 Å, and hollows of different stacking aren't told apart. Wavenumbers are with the slab held still, so by the reduced mass the stretch of a bond to one of its atoms is too low, by up to about half where that atom is much the lighter.", "search": "The learned potential PET-MAD relaxed 112 starts, which were made by docking it at random sites. It then tried 64 changes to the lowest. Another learned potential relaxed 144 more starts. DFT relaxed 5 of the proposed structures.", "known_errors": ["Against 9 binding energies of H, O and small molecules on Ru, Rh and Ir, derived from measurements, the mean absolute error was 0.33 eV (29% of the mean size) in rev-vdW-DF2, 0.49 (43%) in r²SCAN+rVV10, 0.33 (29%) in optB88-vdW and 0.29 (25%) in RPBE. In rev-vdW-DF2, all of them were too strong. RPBE's error is mostly that of NH₃ and two alkanes, which it binds too weakly or not at all. In rev-vdW-DF2, 7 differences between them of over 0.2 eV (0.61 on average) were 25% off, and 100% had the right sign. So rev-vdW-DF2 missed our pass mark (0.2 eV and 25%, with differences under 50% off and 85% right in sign). Trends between faces are barely tested. No measured case had a halogen, a precursor or a large ligand, or was on Mo or a compound.", "A random 75 early fragments were searched again, about three times as hard and from another seed. In rev-vdW-DF2 that found a state over 0.1 eV lower (3% of a mean formation energy) in 6 of them, by at most 0.8 eV. The larger ones among them had had about 50 to 65 starts on PET-MAD, where later ones have 112."], "first_starts_that_became_something_else_on_PET-MAD": {"CH3CO* + H*": 1}, "adsorption_energy_eV": {"reaction": "CH3CHO(g) → CH3CHO*", "rev-vdW-DF2": -0.59, "r²SCAN+rVV10": -0.92, "optB88-vdW": -0.57, "RPBE": 0.46, "range": "1.38 eV, 217% of their mean size (0.35 eV without RPBE)", "signs": "differ, but only by RPBE's"}, "formation_energy_eV": {"reaction": "2 CH4(g) + H2O(g) → CH3CHO* + 3 H2(g)", "rev-vdW-DF2": 1.96, "r²SCAN+rVV10": 1.95, "optB88-vdW": 1.92, "RPBE": 3.17, "range": "1.25 eV, 56% of their mean size (0.04 eV without RPBE)", "signs": "agree"}, "desorption": {"about": "Whole, by detailed balance with an ideal gas, assuming that every collision sticks with no barrier, on 15 sites a nm². It may react sooner. The adsorbate's atoms vibrate harmonically on a rigid slab, with imaginary modes and those under 50 cm⁻¹ raised to that, which understates the entropy of what is loosely bound.", "°C": [200, 300, 400], "rev-vdW-DF2_zero_point_change_on_adsorbing_eV": 0.05, "free_energy_of_adsorption_at_10_Pa_eV": {"rev-vdW-DF2": [0.78, 1.05, 1.33], "r²SCAN+rVV10": [0.45, 0.72, 1.0]}, "log10_rate_constant_per_s": {"rev-vdW-DF2": [12.4, 13.3, 13.9], "r²SCAN+rVV10": [8.9, 10.4, 11.5], "range": [3.5, 2.9, 2.4]}, "unbound_at_this_structure_or_too_weakly_bound_for_a_rate_in": ["optB88-vdW", "RPBE"]}, "in_rev-vdW-DF2": {"bonded": "C to 1 Pt; O to 2 Pt", "bonds_to_the_slab_Å": {"C5–Pt(s)": [2.09], "O7–Pt(s)": [2.18, 2.23]}, "own_bonds_Å": {"C1–H2": 1.1, "C1–H3": 1.1, "C1–H4": 1.1, "C1–C5": 1.51, "C5–H6": 1.1, "C5–O7": 1.39}, "bader_charge_e": -0.26, "bader_charges_e": {"C1": 0.02, "H2": 0.03, "H3": 0.03, "H4": 0.03, "C5": 0.47, "H6": 0.06, "O7": -0.88}, "work_function_eV": {"clean": 5.95, "with_it": 5.49}, "d_band_centre_of_the_bonded_atoms_when_clean_eV": -2.18, "largest_move_of_a_slab_atom_Å": 0.14, "wavenumbers_cm-1": "100 136 183 218 242 322 487 514 816 897 1004 1059 1105 1289 1338 1403 1407 2904 2910 2967 3024", "poses_and_their_eV_above_it_on_the_structures_mesh": [["C to 1 Pt; O to 1 Pt", -0.01], ["C to 1 Pt; O to 2 Pt", 0.0], ["O to 1 Pt", 0.01]], "structure_Å": "C1 0.00 0.00 2.91; H2 -0.46 -0.98 3.09; H3 0.10 0.53 3.87; H4 1.01 -0.15 2.48; C5 -0.87 0.82 1.99; H6 -1.90 0.96 2.37; O7 -0.32 2.06 1.67; Pt(s) -1.16 0.00 0.09; Pt(s) -1.47 2.95 0.03; Pt(s) 1.18 1.79 0.04"}, "run_times": ["a search for a fragment's poses with the learned potential PET-MAD (83 atoms): 762 s on 16 vCPUs (Intel Xeon).", "relaxations with a learned potential, and not DFT (83 atoms): 14 s on one shared H100.", "rev-vdW-DF2 relaxation of a slab, 6 runs (76 to 83 atoms): 85 to 1,039 s each on 16 vCPUs (AMD EPYC, Intel Xeon).", "rev-vdW-DF2 single point on a slab, with a search for lower electronic states, 4 runs (76 to 83 atoms): 26 to 1,050 s each on 16 vCPUs (AMD EPYC, Intel Xeon).", "r²SCAN+rVV10 single point on a slab, with a search for lower electronic states, 2 runs (76 to 83 atoms): 201 to 477 s each on 16 vCPUs (AMD EPYC).", "optB88-vdW single point on a slab, with a search for lower electronic states, 2 runs (76 to 83 atoms): 106 to 142 s each on 16 vCPUs (AMD EPYC).", "RPBE single point on a slab, with a search for lower electronic states, 2 runs (76 to 83 atoms): 88 to 132 s each on 16 vCPUs (AMD EPYC, Intel Xeon).", "rev-vdW-DF2 force constants of an adsorbate by finite differences in the DFT code, 2 runs (83 atoms): 473 to 494 s each on 16 vCPUs (AMD EPYC)."]}